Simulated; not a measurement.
{"step": "Si–H–Si → Si–Si + H on a nearby anion, in a cell of charge +1", "site": "a vacancy of O", "place": "0.0 Å into the amorphous SiO₂ from interface 1, 4H-SiC(11-20) under SiO₂", "stack": "SiO₂ on 4H-SiC(11-20)", "series": ["the reactions of one O vacancy (at O215, a vacancy of O) in a stack of SiO₂ on 4H-SiC(11-20), by the reagent"], "model": "The clean cell has 247 atoms and is 10.7 × 10.1 Å in the plane. It repeats 15 Å of 4H-SiC and 11 Å of amorphous SiO₂, with no vacuum. In the plane the 4H-SiC has r²SCAN's lattice constant (a = 3.078 Å). The film is one small, fully bonded network of about 2.2 g/cm³, which stands in for the glass. Interface 1 has seven Si–O, four C–Si and three C–O bonds to the film. Interface 2 has seven Si–O, five C–Si and two C–O bonds to the film. The cell is one of 48 networks that were annealed by switching bonds under a model of springs, with four H atoms on chosen sorts of site. The learned potential PET-MAD relaxed the lowest, and r²SCAN chose among eight for a low energy, a clean gap, a small field in the channel and a usual density. The cell was aged until 47 anneals and pushes with PET-MAD proposed nothing that r²SCAN put 0.01 eV lower. r²SCAN then relaxed its atoms and its period. A real interface has many local structures, and this is only one.", "method": "Plane-wave PAW DFT in our DFT code, with waves that fade out about a cutoff of 510 eV and end at 561, the one k-point (¼, ¼, ¼) and 0.01 eV of Gaussian smearing. A model of springs sketched routes for this step, with its possible partners and the sides from which they meet. A learned potential followed those, and proposed 4 routes. The meta-GGA r²SCAN took a single point at each one's top, and relaxed the ends of the lowest 3, with all atoms free in a fixed lattice. It ran a climbing-image nudged elastic band of five inner images on 2 of them, and the one with about the lowest top is given, with a preference for the named bonds and for low ends. The screened hybrid HSE06 then relaxed that route's ends and band again. The values in the double range-separated hybrid HISS are single points on HSE06's structures. A charge's periodic images are removed by this study's own solution of Komsa and Pasquarello's model for layered dielectrics. A band edge is the bulk's in the same functional, lined up by the potential in its layer. Every functional's start, top and end were solved with a search for lower electronic states. This is one step at one site of one model, and another mechanism can be lower. The energies have no vibrations, tunnelling or temperature.", "known_errors": "Against 10 measured activation energies of H₂'s reaction with dangling bonds and of the H's loss, with zero-point terms, HSE06 was 0.35 eV off on average (16% of their size). That missed our marks, but beat predicting no change between like cases. The others' mean misses were: HISS 0.36 eV (17%), r²SCAN 0.39 eV (18%). At the Si and Ge of a channel, its barriers counted from H₂ in the gas were on average 0.33 eV too low (21%), and its energies to free an H atom 0.48 eV too high (18%). Some of the measured barriers count from H₂ dissolved in the oxide, which could move that first error by 0.1 eV (6%) either way. Those are all in Si, SiGe, SiC or SiO₂, and no other material's, passivant's or step's energy was checked. In 162 cases drawn at random, a wider search from another seed found a top over 0.1 eV lower in r²SCAN for 11, by up to 1.05 eV (65% of its barrier). In 124 cases, VASP's r²SCAN barrier on the same structures differed by 0.01 eV on average (0.9%).", "conventions": "The reaction energy is the end's less the start's. Each is this route's own local minimum, with the reactants or the products side by side, and their lowest form can lie well under it. Atoms keep their numbers in the clean stack, but for added ones and the site's own H, which follow those, and z runs across the layers. Each near atom is given in one periodic image, so a bond may cross the cell's edge. An IAO charge is an atom's charge in our DFT code's intrinsic atomic orbitals. This thin cell's gap is wider than the bulk's, so it can hold a carrier on atoms that it would leave in a thick layer.", "bonds_in_HSE06": {"broken": ["Si151–H248", "Si181–H248"], "formed": ["Si151–Si181", "O206–H248"]}, "barrier_eV": {"HSE06": 1.76, "HISS": 1.99, "r²SCAN": 1.73}, "reverse_barrier_eV": {"HSE06": 1.83, "HISS": 2.0, "r²SCAN": 1.69}, "reaction_energy_eV": {"HSE06": -0.07, "HISS": -0.01, "r²SCAN": 0.04}, "agreement_of_the_functionals": {"spread_of_the_barrier": "0.26 eV, or 15% of HSE06's barrier", "all_give_the_reaction_energy_one_sign": false}, "paths": {"HSE06": {"distance_along_it_angstrom": [0.0, 0.27, 0.85, 1.47, 2.01, 2.61, 3.12], "uncorrected_energy_eV": [0.0, 0.03, 0.53, 1.75, 0.79, 0.04, -0.1], "lengths_angstrom": {"Si151–Si181": [2.99, 3.0, 2.93, 2.73, 2.58, 2.47, 2.44], "Si151–H248": [1.66, 1.64, 1.6, 1.88, 2.26, 2.78, 3.06], "Si181–H248": [1.62, 1.65, 1.72, 1.72, 2.05, 2.43, 2.51], "O206–H248": [2.35, 2.3, 1.96, 1.31, 0.98, 0.99, 1.0]}}, "r²SCAN": {"distance_along_it_angstrom": [0.0, 0.67, 1.41, 1.84, 2.26, 2.72, 3.15], "uncorrected_energy_eV": [0.0, 0.34, 1.71, 1.05, 0.43, 0.06, 0.01], "lengths_angstrom": {"Si151–Si181": [2.99, 2.96, 2.73, 2.61, 2.51, 2.46, 2.44], "Si151–H248": [1.66, 1.6, 1.89, 2.19, 2.53, 2.92, 3.06], "Si181–H248": [1.62, 1.7, 1.73, 1.97, 2.28, 2.49, 2.5], "O206–H248": [2.34, 2.06, 1.31, 1.0, 0.98, 1.0, 1.01]}}}, "hydrogen's_vibrations_in_r²SCAN": {"moving_atoms_with_all_others_held": ["H248"], "harmonic_modes_per_cm": {"start": [785, 1153, 1738], "top": ["1354i", 1011, 1591], "end": [927, 1351, 2791]}, "zero_point_energy_to_add_eV": {"barrier": {"H": -0.067, "D": -0.047}, "reverse_barrier": {"H": -0.153, "D": -0.108}, "reaction_energy": {"H": 0.086, "D": 0.061}}}, "rates": {"about": "Estimates as (kT/h) exp(−barrier/kT), with any zero-point term above, and with no entropy or tunnelling. They are for atoms that already lie as at that end, so the supply of a reactant isn't in them. A barrier under 0.15 eV has none, nor has a path with no top between its ends, or an end that is held or that lies over a dip. The isotope ratio is from the harmonic partition functions of the modes above. An error of 0.1 eV is a factor of 18 at 125 °C, and of 6 at 400 °C.", "forward at 125 °C": {"log10_per_second": {"HSE06": -8.5, "HISS": -11.4, "r²SCAN": -8.1}, "spread_in_decades": 3.3, "rate_over_that_with_D_for_every_moving_H": 1.9}, "forward at 400 °C": {"log10_per_second": {"HSE06": 0.5, "HISS": -1.3, "r²SCAN": 0.7}, "spread_in_decades": 2.0, "rate_over_that_with_D_for_every_moving_H": 1.6}, "reverse at 125 °C": {"log10_per_second": {"HSE06": -8.3, "HISS": -10.5, "r²SCAN": -6.5}, "spread_in_decades": 4.0, "rate_over_that_with_D_for_every_moving_H": 3.8}, "reverse at 400 °C": {"log10_per_second": {"HSE06": 0.6, "HISS": -0.7, "r²SCAN": 1.6}, "spread_in_decades": 2.3, "rate_over_that_with_D_for_every_moving_H": 2.3}}, "electrons_in_HSE06": {"gap of 4H-SiC, eV": 3.13, "start": {"iao_charges": {"H248": -0.18, "Si181": 1.52, "Si151": 1.1, "O206": -0.64}, "localised orbitals over the valence edge of 4H-SiC": [{"eV": 2.93, "spin": "both", "filling": 0.0, "largest_shares": {"Si151": 0.18, "H248": 0.13, "Si181": 0.09, "C158": 0.05}}]}, "top": {"iao_charges": {"H248": 0.19, "Si181": 1.36, "Si151": 0.81, "O206": -0.57}, "localised orbitals over the valence edge of 4H-SiC": [{"eV": 2.67, "spin": "both", "filling": 0.0, "largest_shares": {"Si181": 0.21, "H248": 0.16, "Si151": 0.09, "C150": 0.06}}]}, "end": {"iao_charges": {"H248": 0.4, "Si181": 1.16, "Si151": 0.78, "O206": -0.51}}}, "ends_in_HSE06": {"start": [{"atom": "H248", "bonds_angstrom": {"Si181": 1.625, "Si151": 1.661}, "bond_angles_degrees": [130.9]}, {"atom": "Si181", "bonds_angstrom": {"O218": 1.58, "H248": 1.625, "O206": 1.646, "C150": 1.846}, "bond_angles_degrees": [91.7, 102.9, 107.8, 114.6, 117.2, 119.4]}, {"atom": "Si151", "bonds_angstrom": {"H248": 1.661, "C152": 1.839, "C138": 1.842, "C158": 1.851}, "bond_angles_degrees": [93.3, 104.7, 111.0, 114.6, 115.6, 116.2]}, {"atom": "O206", "bonds_angstrom": {"C156": 1.462, "Si181": 1.646}, "bond_angles_degrees": [118.5]}], "end": [{"atom": "H248", "bonds_angstrom": {"O206": 1.004}}, {"atom": "Si181", "bonds_angstrom": {"O218": 1.599, "O206": 1.896, "C150": 1.904, "Si151": 2.443}, "bond_angles_degrees": [90.3, 100.2, 100.4, 106.3, 113.6, 135.8]}, {"atom": "Si151", "bonds_angstrom": {"C152": 1.87, "C138": 1.89, "C158": 1.928, "Si181": 2.443}, "bond_angles_degrees": [88.9, 105.2, 107.4, 108.4, 113.2, 131.8]}, {"atom": "O206", "bonds_angstrom": {"H248": 1.004, "C156": 1.493, "Si181": 1.896}, "bond_angles_degrees": [111.3, 114.6, 116.2]}]}, "near_atoms_in_HSE06_angstrom": {"start": {"H248": [-0.2, 1.2, 0.14], "O206": [-0.91, -1.03, 0.15], "Si181": [-1.62, 0.44, 0.32], "Si151": [0.75, 1.43, -1.21], "C156": [-1.19, -1.81, -1.05], "O197": [1.9, -1.56, 0.37], "C138": [-0.21, 0.67, -2.58], "C158": [2.45, 0.71, -1.11], "O218": [-2.03, 0.81, 1.8], "Si137": [-0.24, -1.22, -2.6], "Si157": [2.4, -1.18, -1.16], "C150": [-2.86, 0.63, -1.04], "Si149": [-3.0, -1.29, -1.17], "C152": [0.68, 3.26, -1.08], "Si131": [-1.99, 1.28, -2.63], "Si189": [3.13, -1.09, 1.34], "Si185": [3.44, 1.43, 0.32], "O213": [-1.79, 3.35, 0.12], "Si170": [-1.96, 0.43, 3.39], "Si168": [-0.28, 3.96, 0.39], "O236": [0.37, 3.57, 1.82], "Si155": [-1.12, -3.73, -1.02], "H162": [-3.64, -1.76, 0.08], "Si119": [0.69, 1.32, -4.16], "Si139": [3.38, 1.34, -2.64], "Si159": [2.46, 3.81, -1.07], "Si141": [-0.2, 3.86, -2.65]}, "top, those over 0.1 Å from the start": {"H248": [0.0, 0.0, 0.0], "Si181": [-1.58, 0.64, 0.27], "Si151": [0.67, 1.36, -1.11]}, "end, those over 0.1 Å from the start": {"H248": [0.18, -1.25, 0.42], "O206": [-0.79, -1.09, 0.18], "Si181": [-1.36, 0.72, 0.22], "Si151": [0.6, 1.39, -1.07], "O197": [1.79, -1.52, 0.36], "O218": [-1.82, 0.83, 1.75]}}, "other_routes_in_r²SCAN": ["Its top lies 0.04 eV over the given one's."], "run_times": ["r²SCAN relaxation in our DFT code (247 atoms): 31 s on 16 vCPUs (AMD EPYC).", "r²SCAN single point with a search for lower states in our DFT code, 4 runs (247 atoms): 78 to 457 s each on 16 vCPUs (AMD EPYC, Intel Xeon).", "sketches of the reaction's routes from a model of springs: 4 s on 2 vCPUs (AMD EPYC).", "searches for saddles and their ends with a learned potential, and not DFT (247 atoms): 22 s on one shared H100.", "r²SCAN single point in our DFT code, 4 runs (247 atoms): 38 to 105 s each on 16 vCPUs (AMD EPYC, Intel Xeon).", "r²SCAN relaxation of a reaction's end in our DFT code, 6 runs (247 atoms): 40 to 216 s each on 16 vCPUs (AMD EPYC, Intel Xeon).", "r²SCAN elastic band in our DFT code, 2 runs (247 atoms): 444 to 766 s each on 16 vCPUs (AMD EPYC, Intel Xeon).", "HSE06 relaxation in our DFT code (247 atoms): 183 s on 16 vCPUs (AMD EPYC).", "HSE06 single point with a search for lower states in our DFT code (247 atoms): 29 s on one H200.", "HSE06 relaxation of a reaction's end in our DFT code, 2 runs (247 atoms): 149 to 582 s each on 16 vCPUs (AMD EPYC).", "HSE06 elastic band in our DFT code (247 atoms): 2,389 s on 16 vCPUs (AMD EPYC).", "HSE06 single point with a search for lower states in our DFT code, 3 runs (247 atoms): 849 to 2,307 s each on 16 vCPUs (Intel Xeon).", "HISS single point with a search for lower states in our DFT code, 3 runs (247 atoms): 944 to 2,447 s each on 16 vCPUs (Intel Xeon).", "HISS single point with a search for lower states in our DFT code (247 atoms): 47 s on one H200.", "r²SCAN displacements of hydrogen in our DFT code, 3 runs (247 atoms): 218 to 317 s each on 16 vCPUs (Intel Xeon)."]}